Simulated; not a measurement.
{"formula": "K2HgTiS4", "space_group": "I-4", "property": "orbital make-up of the electronic states", "method": {"name": "r²SCAN+rVV10, with Löwdin's projections of the states", "program": "our DFT code", "known_error": "In our tests on 61 crystals, our DFT code and VASP agreed within 0.05 eV on a centre and 1 point on a share nine times in ten, but another choice of orbitals often changes a share by 10 to 60% of itself, and typically moves a centre by 0.1 eV, or by 0.3 for an early metal's d and 0.7 for a metal's p."}, "notes": ["Our DFT code projects the states on free atoms' orbitals, made orthogonal by Löwdin's method, and our own script averages over energy, so counts and shares are approximate.", "A shell's centre is the mean energy of the middle 80% of its filled states, over all its element's atoms, and its marks are the means around their 10% and 90% points. Its count includes its share of the bonds, so a formally empty shell has one too.", "Energies are from the valence-band top, and states are counted down to −17 eV. A shell may have gaps between its marks, so its centre is a mean and needn't be a level. Weight in a distant band can pull a mark far out, and the centre too.", "The shares of the highest filled and the lowest empty state are means over any states that are degenerate with them. Those within 0.3 eV can differ, since a flatter band nearby can outweigh that state.", "The rest of the states lies in shells that aren't named, such as most elements' outer s, or in no orbital, as between the atoms. Most metals' empty p shells aren't projected on, so their neighbours' counts and shares take in part of that weight.", "These states are calculated without spin–orbit coupling, which would split Hg 5d.", "The remaining notes are on the crystal's structure and ground state.", "The gap in r²SCAN+rVV10 is typically 20 to 30% too narrow, by our tests."], "structure": {"cell": {"a": 7.235, "c": 8.283}, "sites": [["K", "2a", 0, 0, 0], ["K", "2c", 0, 0.5, 0.25], ["Hg", "2b", 0, 0, 0.5], ["Ti", "2d", 0, 0.5, 0.75], ["S", "8g", 0.1637, 0.2835, 0.6125]], "relaxed_in": "r²SCAN+rVV10", "starting_structure": "a calculated one from the Alexandria database"}, "values": {"filled_shells": {"K 3p": {"electrons_per_atom": 6.0, "centre_eV": -13.1, "lower_mark_eV": -13.3, "upper_mark_eV": -12.7}, "Hg 5d": {"electrons_per_atom": 9.9, "centre_eV": -6.26, "lower_mark_eV": -6.5, "upper_mark_eV": -5.1}, "Ti 3d": {"electrons_per_atom": 2.6, "centre_eV": -2.0, "lower_mark_eV": null, "upper_mark_eV": -1.1}, "S 3p": {"electrons_per_atom": 4.9, "centre_eV": -1.73, "lower_mark_eV": -3.8, "upper_mark_eV": -0.6}}, "shares_within_0.3_eV_of_the_valence_band_top_percent": {"S 3p": 85, "Hg 5d": 8, "Ti 3d": 4, "the rest": 4}, "shares_within_0.3_eV_of_the_conduction_band_bottom_percent": {"Ti 3d": 63, "S 3p": 10, "the rest": 27}, "shares_of_the_highest_filled_state_percent": {"S 3p": 87, "Hg 5d": 8, "Ti 3d": 2, "the rest": 3}, "shares_of_the_lowest_empty_state_percent": {"Ti 3d": 68, "S 3p": 3, "the rest": 28}}, "ground_state": {"method": "r²SCAN+rVV10", "program": "our DFT code", "energy_above_hull_meV_per_atom": 70, "magnetic_order": "none"}, "notes_on_the_results": {"notes": ["Part of Ti 3d lies far down, among the s bands, which pull its lower mark down to −6.5 eV, so that isn't given as a value.", "The highest energy at which K 3p holds most of the states is −12.94 eV, and the next band begins 0.50 eV above that."]}, "run_times": {"this_property": ["Our DFT code, r²SCAN+rVV10 single point with density of states (8 atoms, 5×5×5 k-mesh, 11×11×11 k-mesh for the density of states): 13 s on 16 vCPUs (AMD EPYC)."]}}